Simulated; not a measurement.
{"material": "PtGe₂ on CdS(10-10)", "family": "semiconductors under one contact", "design": {"semiconductor": "CdS", "face": "(10-10)", "contact": "PtGe2"}, "name": "PtGe₂ on CdS(10-10)", "semiconductor": "CdS", "semiconductor_face": "(10-10)", "contact": "PtGe2", "contact_structure": "CaCl₂ type", "contact_space_group": "Pnnm", "spin": "none, so any magnetic order is left out", "terminating_element": null, "segregated_element": null, "method": "Periodic cells of alternating semiconductor and contact, each with two interfaces and its own orientation of the contact, which takes the strain. The learned potential PET-MAD chose each cell's endings and arrangement. Our DFT code then relaxed all but the semiconductor's middle in r²SCAN (PAW, 480 eV). A barrier joins r²SCAN's Fermi level to the bulk's HSE06 band edges through the electrostatic potential in that middle, with spin–orbit coupling in the valence edge. It and the interface energy are means of the cell's two interfaces. The interface energy is against the bulk semiconductor and the strained contact, whose strain energy is the learned potential's, at the chemical potentials given, which are in the middle of any range that is left free, and against the pure element for any added atoms. That with no reservoir has each cell at the potentials that favour it least, of those that the two crystals allow. A relaxation has settled once its forces are under 0.12 eV/Å and the next step promises under 0.03 eV, or once they are under 0.35 eV/Å and two steps have gained under 0.03 eV.", "check_against_measurements": {"summary": "The calculated electron barriers were compared with 84 published values, for cleanly laid metals and a few silicides on 16 semiconductors, and their difference between two semiconductors under one contact was 0.42 eV off (root mean square), or 0.38 eV without two partly finished cases. Diamond, SiC, GaN and ZnO were then set aside, as their barriers had been 0.6 to 1.2 eV off in separate checks of changing the contact, and on the other eleven it was 0.30 eV off, against 0.58 eV for predicting none, with barriers that were 0.16 eV too low on average, and nearly 0.4 eV on ZnS, ZnTe and CdTe. The difference between two contacts on one III–V crystal was worse than predicting none, and so was that between two nitrides or other such compounds on Si or Ge. On Ge, counting a later comparison, six of the seven contacts that were calculated under 0.35 eV measure 0.49 to 0.60. The ordered alloys, InAs, GaSb, AlSb, AlP, BP, BAs, BeTe, CdSe, the polar faces of CdS, compound contacts on any of these but Si and Ge, hole barriers, interface energies and the effect of changing the face are unchecked.", "properties": {"electron barrier": {"bar": "missed, with an error in a change of 0.42 eV, against a bar of 0.40 and 1.50 for predicting no change, once two partly finished cases are counted", "least_change_taken_as_resolved": "0.45 eV"}}, "failed": {"a barrier's change between two contacts on one III–V crystal": "an error in a change of 0.22 eV, against a bar of 0.40 and 0.17 for predicting no change", "a barrier's change between two nitrides or other such compounds on Si or Ge": "an error in a change of 0.36 eV, against a bar of 0.40 and 0.26 for predicting no change"}}, "notes": ["every interface is clean and at 0 K; the search lets the outer 3 to 4 Å of each crystal mix, which for a reactive metal can take up most or all of the contact, as that may be only 11 Å thick", "the search is short and can miss the lowest arrangement, and the barriers have no image lowering or band bending", "the k-mesh is shifted to leave out the zone's centre, so states at a band's very edge aren't sampled; a negative barrier means that the Fermi level lies in the band, and its size is rough", "VASP supplied the band edges' small steps from the k-mesh to the true extrema, and the spin–orbit shift"], "caution": "Some of these results are doubtful; see the notes after them.", "electron_barrier_eV": 0.39, "hole_barrier_eV": 1.77, "hse06_band_gap_eV": 2.16, "interface_energy_J_per_m2": 1.0, "interface_energy_with_no_reservoir_J_per_m2": 1.22, "values_are": "means over the cells", "cells_without_a_result": 0, "barrier_standard_error_eV": 0.07, "barrier_standard_error_is": "from the 0.14 eV by which such a contact's cells usually scatter", "chemical_potentials_against_the_elements_eV": {"Cd": -0.81, "S": -0.81, "Pt": -0.49, "Ge": -0.24}, "cells": [{"contact_face": "(100)", "contact_strains_percent": [4.7, -2.5], "area_angstrom2": 113.1, "formula": "Cd57Ge47Pt28S56", "electron_barrier_eV": 0.32, "hole_barrier_eV": 1.84, "interface_energy_J_per_m2": 1.03, "k_mesh": [4, 2, 1], "largest_force_eV_per_angstrom": 0.261, "relaxation_settled": true, "thickest_mixed_layer_angstrom": 0.5, "contact_atoms": 75, "contact_atoms_over_3.6_angstrom_from_the_semiconductors": 49, "structure_from_the_learned_potential": {"lattice_angstrom": [[0.0, 6.778, 0.0], [-16.681, 0.0, 0.0], [-1.534, -0.571, 37.366]], "species": ["Pt", "Pt", "Pt", "Pt", "Pt", "Pt", "Ge", "Ge", "Ge", "Ge", "Ge", "Ge", "Ge", "Ge", "Ge", "Ge", "Ge", "Ge", "Pt", "Pt", "Pt", "Pt", "Pt", "Cd", "S", "S", "Cd", "Cd", "Cd", "S", "S", "S", "S", "Cd", "Cd", "Cd", "S", "S", "Cd", "S", "S", "Cd", "Cd", "S", "Cd", "S", "Cd", "Cd", "S", "Cd", "S", "Cd", "S", "Cd", "S", "Cd", "S", "Cd", "S", "Cd", "S", "Cd", "S", "Cd", "S", "Cd", "S", "Cd", "S", "Cd", "S", "Cd", "S", "Cd", "S", "Cd", "S", "Cd", "S", "Cd", "S", "Cd", "S", "Cd", "S", "Cd", "S", "Cd", "S", "Cd", "S", "Cd", "S", "Cd", "S", "Cd", "S", "Cd", "S", "Cd", "S", "Cd", "S", "Cd", "S", "Cd", "S", "Cd", "S", "Cd", "S", "Cd", "S", "Cd", "Cd", "Cd", "S", "S", "S", "S", "Cd", "S", "S", "Cd", "Cd", "Cd", "S", "S", "Cd", "S", "S", "Cd", "Cd", "Cd", "S", "Pt", "Pt", "Pt", "Pt", "Cd", "Ge", "Ge", "Ge", "Pt", "Ge", "Ge", "Ge", "Ge", "Ge", "Ge", "Ge", "Ge", "Pt", "Pt", "Pt", "Pt", "Pt", "Pt", "Ge", "Ge", "Ge", "Ge", "Ge", "Ge", "Ge", "Ge", "Ge", "Ge", "Ge", "Ge", "Pt", "Pt", "Pt", "Pt", "Pt", "Pt", "Ge", "Ge", "Ge", "Ge", "Ge", "Ge", "Ge", "Ge", "Ge", "Ge", "Ge", "Ge"], "cartesian_positions_angstrom": [[-12.751, 6.314, -15.881], [-10.014, 0.687, -15.881], [-4.509, 2.845, -15.643], [-7.314, 1.784, -15.755], [-1.684, 3.961, -15.55], [-15.577, 5.178, -15.557], [-9.035, 5.362, -14.971], [-11.609, 4.232, -14.984], [-0.567, 1.888, -14.712], [-14.376, 3.114, -14.826], [-3.768, 0.573, -14.714], [-6.198, 6.533, -14.692], [-6.298, 3.29, -14.035], [-11.746, 0.955, -14.041], [-14.452, 6.679, -13.915], [-0.77, 5.446, -13.807], [-8.978, 1.832, -13.799], [-3.051, 3.026, -13.584], [-1.938, 0.785, -13.03], [-7.433, 5.188, -13.116], [-12.611, 3.02, -13.128], [-9.985, 4.026, -13.127], [-15.486, 1.943, -13.024], [-4.513, 6.606, -12.024], [0.034, 3.99, -11.71], [-3.962, 4.108, -11.604], [-12.558, 0.19, -11.547], [-8.505, 0.459, -11.496], [-16.617, 6.645, -11.218], [-12.666, 4.399, -11.169], [-8.507, 4.465, -11.061], [-6.208, 0.854, -10.386], [-2.224, 0.692, -10.348], [-6.188, 3.393, -10.42], [-1.963, 3.24, -10.23], [-14.707, 3.359, -10.117], [-10.552, 0.899, -10.095], [-14.615, 0.805, -10.081], [-10.659, 3.399, -10.006], [-6.205, 4.222, -7.968], [-2.086, 4.164, -7.884], [-6.226, 0.01, -7.944], [-2.147, 6.716, -7.859], [-14.656, 4.196, -7.74], [-10.387, 0.022, -7.722], [-10.409, 4.257, -7.663], [-14.615, 6.734, -7.663], [-8.237, 3.408, -6.628], [-8.254, 0.846, -6.635], [-4.194, 3.392, -6.629], [-4.184, 0.825, -6.648], [-16.746, 3.348, -6.57], [-16.764, 0.8, -6.636], [-12.532, 3.387, -6.582], [-12.516, 0.844, -6.594], [-4.17, 0.003, -4.214], [-4.17, 4.226, -4.214], [-16.681, 0.003, -4.214], [-16.681, 4.226, -4.214], [-12.511, 0.003, -4.214], [-12.511, 4.226, -4.214], [-8.341, 0.003, -4.214], [-8.341, 4.226, -4.214], [-6.256, 3.392, -3.01], [-6.256, 0.837, -3.01], [-2.085, 3.392, -3.01], [-2.085, 0.837, -3.01], [-14.596, 3.392, -3.01], [-14.596, 0.837, -3.01], [-10.426, 3.392, -3.01], [-10.426, 0.837, -3.01], [-2.085, 0.003, -0.602], [-2.085, 4.226, -0.602], [-14.596, 0.003, -0.602], [-14.596, 4.226, -0.602], [-10.426, 0.003, -0.602], [-10.426, 4.226, -0.602], [-6.256, 0.003, -0.602], [-6.256, 4.226, -0.602], [-4.17, 3.392, 0.602], [-4.17, 0.837, 0.602], [-16.681, 3.392, 0.602], [-16.681, 0.837, 0.602], [-12.511, 3.392, 0.602], [-12.511, 0.837, 0.602], [-8.341, 3.392, 0.602], [-8.341, 0.837, 0.602], [-16.681, 0.003, 3.01], [-16.681, 4.226, 3.01], [-12.511, 0.003, 3.01], [-12.511, 4.226, 3.01], [-8.341, 0.003, 3.01], [-8.341, 4.226, 3.01], [-4.17, 0.003, 3.01], [-4.17, 4.226, 3.01], [-2.085, 3.392, 4.214], [-2.085, 0.837, 4.214], [-14.596, 3.392, 4.214], [-14.596, 0.837, 4.214], [-10.426, 3.392, 4.214], [-10.426, 0.837, 4.214], [-6.256, 3.392, 4.214], [-6.256, 0.837, 4.214], [-14.541, 0.021, 6.628], [-14.562, 4.234, 6.621], [-10.439, -0.003, 6.599], [-10.429, 4.219, 6.628], [-6.283, -0.016, 6.6], [-6.301, 4.205, 6.632], [-2.068, -0.012, 6.595], [-2.081, 4.211, 6.618], [-4.187, 3.336, 7.728], [0.015, 0.838, 7.785], [-16.653, 3.39, 7.775], [-12.503, 3.38, 7.842], [-8.375, 3.372, 7.837], [-4.18, 0.792, 7.771], [-12.462, 0.827, 7.886], [-8.36, 0.822, 7.832], [-0.021, 4.255, 10.186], [-16.67, 0.014, 10.189], [-4.176, 4.143, 10.146], [-12.472, 4.238, 10.249], [-4.089, 6.691, 10.146], [-8.424, 6.731, 10.196], [-12.371, -0.008, 10.316], [-8.445, 4.18, 10.303], [-14.538, 0.941, 11.196], [-14.616, 3.585, 11.399], [-2.073, 0.819, 11.362], [-6.261, 0.67, 11.366], [-2.089, 3.35, 11.352], [-6.187, 3.595, 11.525], [-10.563, 3.391, 11.718], [-10.329, 0.823, 11.686], [-8.318, 4.486, 13.147], [-5.841, 5.906, 13.197], [-14.299, 1.681, 13.475], [-3.079, 6.73, 13.399], [-7.156, 1.68, 13.615], [-13.16, 6.248, 14.249], [-9.665, 6.585, 13.816], [-2.13, 4.282, 13.864], [-11.309, 4.618, 14.05], [-15.399, 3.86, 14.227], [-4.135, 2.056, 14.166], [-12.427, 2.46, 14.854], [-1.324, 6.784, 15.051], [-9.455, 3.367, 14.991], [-6.742, 4.503, 15.016], [-4.295, 5.568, 15.112], [-15.726, 0.896, 15.224], [-0.636, 4.434, 15.908], [-11.306, 0.286, 15.779], [-8.632, 1.252, 15.903], [-3.266, 3.45, 16.079], [-5.89, 2.354, 16.029], [-14.74, 5.517, 16.034], [-7.664, 5.928, 16.854], [-4.951, 0.253, 16.994], [-10.413, 4.915, 16.808], [-13.302, 3.607, 16.866], [-16.203, 2.469, 17.035], [-2.244, 1.326, 16.987], [-4.949, 3.594, 17.986], [-2.215, 4.733, 17.978], [-7.671, 2.509, 17.853], [-10.442, 1.463, 17.746], [-13.297, 0.234, 17.502], [-16.312, 5.791, 17.942], [-5.996, 5.698, 18.853], [-3.285, 6.799, 18.931], [-8.683, 4.621, 18.778], [-11.467, 3.574, 18.619], [-14.344, 2.29, 18.707], [-0.572, 1.143, 18.914], [-7.046, 1.023, 19.775], [-4.27, 2.108, 19.899], [-9.788, 6.705, 19.649], [-12.604, 5.628, 19.539], [-15.421, 4.334, 19.772], [-1.495, 3.266, 19.901], [-7.044, 4.434, 20.782], [-4.305, 5.438, 20.796], [-9.818, 3.284, 20.578], [-12.534, 2.19, 20.476], [-15.378, 1.026, 20.618], [-1.517, 6.601, 20.786]]}, "structure_relaxed_in_r2scan": {"lattice_angstrom": [[0.0, 6.778, 0.0], [-16.681, 0.0, 0.0], [-1.489, -0.579, 37.38]], "species": ["Pt", "Pt", "Pt", "Pt", "Pt", "Pt", "Ge", "Ge", "Ge", "Ge", "Ge", "Ge", "Ge", "Ge", "Ge", "Ge", "Ge", "Ge", "Pt", "Pt", "Pt", "Pt", "Pt", "Cd", "S", "S", "Cd", "Cd", "Cd", "S", "S", "S", "S", "Cd", "Cd", "Cd", "S", "S", "Cd", "S", "S", "Cd", "Cd", "S", "Cd", "S", "Cd", "Cd", "S", "Cd", "S", "Cd", "S", "Cd", "S", "Cd", "S", "Cd", "S", "Cd", "S", "Cd", "S", "Cd", "S", "Cd", "S", "Cd", "S", "Cd", "S", "Cd", "S", "Cd", "S", "Cd", "S", "Cd", "S", "Cd", "S", "Cd", "S", "Cd", "S", "Cd", "S", "Cd", "S", "Cd", "S", "Cd", "S", "Cd", "S", "Cd", "S", "Cd", "S", "Cd", "S", "Cd", "S", "Cd", "S", "Cd", "S", "Cd", "S", "Cd", "S", "Cd", "S", "Cd", "Cd", "Cd", "S", "S", "S", "S", "Cd", "S", "S", "Cd", "Cd", "Cd", "S", "S", "Cd", "S", "S", "Cd", "Cd", "Cd", "S", "Pt", "Pt", "Pt", "Pt", "Cd", "Ge", "Ge", "Ge", "Pt", "Ge", "Ge", "Ge", "Ge", "Ge", "Ge", "Ge", "Ge", "Pt", "Pt", "Pt", "Pt", "Pt", "Pt", "Ge", "Ge", "Ge", "Ge", "Ge", "Ge", "Ge", "Ge", "Ge", "Ge", "Ge", "Ge", "Pt", "Pt", "Pt", "Pt", "Pt", "Pt", "Ge", "Ge", "Ge", "Ge", "Ge", "Ge", "Ge", "Ge", "Ge", "Ge", "Ge", "Ge"], "cartesian_positions_angstrom": [[-12.764, 6.307, -15.863], [-10.008, 0.703, -15.908], [-4.539, 2.865, -15.68], [-7.31, 1.831, -15.775], [-1.803, 3.943, -15.588], [-15.736, 5.13, -15.55], [-9.02, 5.4, -14.948], [-11.64, 4.204, -14.967], [-0.684, 1.862, -14.771], [-14.413, 3.118, -14.839], [-3.774, 0.58, -14.771], [-6.204, 6.538, -14.78], [-6.294, 3.194, -13.929], [-11.826, 0.937, -14.038], [-14.582, 6.644, -13.941], [-0.881, 5.435, -13.808], [-9.03, 1.883, -13.862], [-3.118, 2.992, -13.582], [-1.989, 0.777, -12.985], [-7.37, 5.243, -13.132], [-12.647, 3.008, -13.122], [-9.953, 4.049, -13.143], [-15.619, 1.918, -13.115], [-4.596, 6.565, -12.123], [0.026, 4.032, -11.696], [-3.957, 4.106, -11.586], [-12.508, 0.291, -11.507], [-8.449, 0.516, -11.58], [-16.527, 6.695, -11.256], [-12.642, 4.457, -11.212], [-8.424, 4.446, -11.093], [-6.161, 0.844, -10.371], [-2.162, 0.72, -10.377], [-6.167, 3.372, -10.36], [-1.937, 3.261, -10.231], [-14.673, 3.411, -10.152], [-10.446, 0.933, -10.07], [-14.556, 0.869, -10.019], [-10.616, 3.445, -10.077], [-6.195, 4.222, -7.92], [-2.071, 4.17, -7.871], [-6.206, 0.006, -7.944], [-2.116, 6.717, -7.907], [-14.642, 4.219, -7.744], [-10.361, 0.019, -7.734], [-10.409, 4.259, -7.693], [-14.587, 6.755, -7.654], [-8.256, 3.401, -6.639], [-8.233, 0.846, -6.622], [-4.169, 3.375, -6.63], [-4.15, 0.817, -6.65], [-16.72, 3.347, -6.584], [-16.754, 0.804, -6.625], [-12.524, 3.391, -6.601], [-12.479, 0.852, -6.577], [-4.17, 0.003, -4.214], [-4.17, 4.226, -4.214], [-16.681, 0.003, -4.214], [-16.681, 4.226, -4.214], [-12.511, 0.003, -4.214], [-12.511, 4.226, -4.214], [-8.341, 0.003, -4.214], [-8.341, 4.226, -4.214], [-6.256, 3.392, -3.01], [-6.256, 0.837, -3.01], [-2.085, 3.392, -3.01], [-2.085, 0.837, -3.01], [-14.596, 3.392, -3.01], [-14.596, 0.837, -3.01], [-10.426, 3.392, -3.01], [-10.426, 0.837, -3.01], [-2.085, 0.003, -0.602], [-2.085, 4.226, -0.602], [-14.596, 0.003, -0.602], [-14.596, 4.226, -0.602], [-10.426, 0.003, -0.602], [-10.426, 4.226, -0.602], [-6.256, 0.003, -0.602], [-6.256, 4.226, -0.602], [-4.17, 3.392, 0.602], [-4.17, 0.837, 0.602], [-16.681, 3.392, 0.602], [-16.681, 0.837, 0.602], [-12.511, 3.392, 0.602], [-12.511, 0.837, 0.602], [-8.341, 3.392, 0.602], [-8.341, 0.837, 0.602], [-16.681, 0.003, 3.01], [-16.681, 4.226, 3.01], [-12.511, 0.003, 3.01], [-12.511, 4.226, 3.01], [-8.341, 0.003, 3.01], [-8.341, 4.226, 3.01], [-4.17, 0.003, 3.01], [-4.17, 4.226, 3.01], [-2.085, 3.392, 4.214], [-2.085, 0.837, 4.214], [-14.596, 3.392, 4.214], [-14.596, 0.837, 4.214], [-10.426, 3.392, 4.214], [-10.426, 0.837, 4.214], [-6.256, 3.392, 4.214], [-6.256, 0.837, 4.214], [-14.536, 0.013, 6.637], [-14.569, 4.233, 6.613], [-10.44, -0.006, 6.608], [-10.437, 4.22, 6.621], [-6.287, -0.026, 6.608], [-6.31, 4.202, 6.633], [-2.069, -0.015, 6.603], [-2.096, 4.214, 6.61], [-4.194, 3.336, 7.748], [0.017, 0.845, 7.761], [-16.665, 3.387, 7.773], [-12.509, 3.37, 7.844], [-8.387, 3.376, 7.865], [-4.183, 0.796, 7.764], [-12.462, 0.822, 7.889], [-8.36, 0.828, 7.826], [-0.071, 4.276, 10.155], [-16.665, 0.034, 10.181], [-4.196, 4.167, 10.144], [-12.525, 4.245, 10.231], [-4.09, 6.727, 10.156], [-8.422, 6.75, 10.205], [-12.362, -0.006, 10.341], [-8.53, 4.211, 10.305], [-14.536, 0.954, 11.202], [-14.684, 3.62, 11.409], [-2.063, 0.861, 11.335], [-6.262, 0.716, 11.346], [-2.116, 3.418, 11.447], [-6.246, 3.629, 11.493], [-10.663, 3.416, 11.768], [-10.328, 0.855, 11.679], [-8.363, 4.47, 13.133], [-5.845, 5.881, 13.156], [-14.288, 1.768, 13.45], [-3.033, 6.739, 13.382], [-7.119, 1.608, 13.658], [-13.177, 6.311, 14.267], [-9.672, 6.592, 13.838], [-2.097, 4.346, 13.93], [-11.318, 4.632, 14.102], [-15.338, 3.927, 14.255], [-4.121, 1.946, 14.25], [-12.433, 2.462, 14.923], [-1.263, 6.76, 15.059], [-9.47, 3.374, 15.017], [-6.739, 4.482, 14.981], [-4.296, 5.563, 15.085], [-15.689, 0.903, 15.215], [-0.577, 4.439, 15.92], [-11.324, 0.293, 15.826], [-8.638, 1.25, 15.894], [-3.242, 3.44, 16.031], [-5.882, 2.358, 16.035], [-14.701, 5.555, 16.075], [-7.652, 5.921, 16.825], [-4.973, 0.247, 16.973], [-10.439, 4.959, 16.878], [-13.318, 3.635, 16.904], [-16.211, 2.444, 17.039], [-2.195, 1.336, 16.962], [-4.92, 3.602, 17.965], [-2.215, 4.718, 17.945], [-7.653, 2.502, 17.856], [-10.388, 1.492, 17.767], [-13.299, 0.233, 17.577], [-16.299, 5.769, 17.984], [-5.976, 5.694, 18.848], [-3.276, 6.793, 18.873], [-8.661, 4.63, 18.765], [-11.476, 3.563, 18.644], [-14.373, 2.291, 18.729], [-0.56, 1.119, 18.957], [-7.017, 1.025, 19.739], [-4.25, 2.109, 19.827], [-9.755, 6.724, 19.634], [-12.602, 5.611, 19.578], [-15.447, 4.336, 19.832], [-1.527, 3.253, 19.875], [-7.054, 4.4, 20.733], [-4.29, 5.432, 20.744], [-9.814, 3.328, 20.592], [-12.535, 2.184, 20.484], [-15.368, 1.015, 20.651], [-1.55, 6.565, 20.774]]}}, {"contact_face": "(100)", "contact_strains_percent": [5.8, -3.6], "area_angstrom2": 113.1, "formula": "Cd54Ge48Pt33S56", "electron_barrier_eV": 0.32, "hole_barrier_eV": 1.85, "interface_energy_J_per_m2": 0.97, "rough_electron_barriers_at_the_semiconductors_upper_and_lower_faces_from_the_field_in_its_middle_eV": [0.48, 0.15], "k_mesh": [4, 2, 1], "largest_force_eV_per_angstrom": 0.105, "relaxation_settled": true, "thickest_mixed_layer_angstrom": 0.0, "contact_atoms": 81, "contact_atoms_over_3.6_angstrom_from_the_semiconductors": 55, "structure_from_the_learned_potential": {"lattice_angstrom": [[-8.341, 0.0, 0.0], [-4.17, -13.555, 0.0], [-4.759, -5.78, 37.611]], "species": ["Pt", "Pt", "Pt", "Pt", "Pt", "Pt", "Ge", "Ge", "Ge", "Ge", "Ge", "Pt", "Ge", "Ge", "Ge", "Ge", "Ge", "Pt", "Pt", "Pt", "Pt", "Pt", "Pt", "Ge", "Ge", "S", "S", "Cd", "S", "Cd", "S", "Cd", "S", "Cd", "S", "S", "S", "Cd", "Cd", "S", "Cd", "S", "Cd", "Cd", "S", "S", "Cd", "Cd", "S", "Cd", "S", "Cd", "S", "Cd", "S", "Cd", "S", "Cd", "S", "Cd", "S", "Cd", "S", "Cd", "S", "Cd", "S", "Cd", "S", "Cd", "S", "Cd", "S", "Cd", "S", "Cd", "S", "Cd", "S", "Cd", "S", "Cd", "S", "Cd", "S", "Cd", "S", "Cd", "S", "Cd", "S", "Cd", "S", "Cd", "S", "Cd", "S", "Cd", "S", "Cd", "S", "Cd", "S", "Cd", "S", "Cd", "S", "Cd", "S", "Cd", "S", "S", "Cd", "S", "Cd", "S", "S", "Cd", "Cd", "Cd", "S", "Cd", "S", "Cd", "Cd", "S", "S", "S", "S", "S", "S", "Cd", "Cd", "Cd", "Cd", "Ge", "Pt", "Pt", "Pt", "Pt", "Pt", "Pt", "Ge", "Ge", "Ge", "Ge", "Ge", "Ge", "Pt", "Pt", "Ge", "Ge", "Ge", "Ge", "Ge", "Pt", "Pt", "Pt", "Pt", "Pt", "Pt", "Ge", "Ge", "Ge", "Ge", "Ge", "Ge", "Ge", "Ge", "Ge", "Ge", "Ge", "Ge", "Pt", "Pt", "Pt", "Pt", "Pt", "Pt", "Ge", "Ge", "Ge", "Ge", "Ge", "Ge", "Ge", "Ge", "Ge", "Ge", "Ge", "Ge"], "cartesian_positions_angstrom": [[-4.903, -7.129, -15.83], [-9.182, -11.581, -15.776], [-3.034, -0.215, -15.662], [-3.006, -9.434, -15.553], [-7.26, -4.83, -15.551], [-0.93, -2.437, -15.526], [-3.501, -5.288, -14.813], [-5.617, -3.208, -14.749], [-7.217, -10.322, -14.744], [-7.84, -0.569, -14.68], [-9.927, -7.626, -14.501], [-5.325, -11.845, -14.375], [-9.029, -13.382, -13.946], [-6.569, -6.8, -14.023], [-2.542, -1.796, -13.718], [-8.862, -4.315, -13.706], [-3.452, -10.44, -13.33], [-8.065, -8.527, -13.216], [-9.233, -11.094, -13.047], [-6.285, -1.605, -13.046], [-4.079, -3.622, -12.931], [-2.271, -5.89, -12.796], [-11.697, -12.772, -12.548], [-5.681, -13.394, -12.429], [-4.818, -6.003, -12.355], [-7.972, -3.042, -11.844], [-4.206, -9.122, -11.557], [-8.209, -6.672, -11.247], [-8.572, -9.701, -11.189], [-8.862, -13.3, -11.092], [-4.111, -2.375, -10.876], [-6.171, -10.192, -10.379], [-6.497, -12.748, -10.309], [-1.756, -3.27, -10.271], [-1.969, -5.812, -10.236], [-11.075, -12.636, -10.136], [-5.969, -6.136, -10.208], [-6.17, -3.616, -10.083], [-10.827, -10.103, -9.98], [-6.266, -9.426, -7.908], [-2.061, -6.733, -7.846], [-1.99, -2.563, -7.824], [-6.395, -0.065, -7.802], [-2.115, -0.034, -7.825], [-6.277, -2.596, -7.778], [-10.454, -9.269, -7.672], [-6.147, -6.9, -7.725], [-4.226, -10.168, -6.58], [-4.258, -12.713, -6.604], [-8.329, -10.204, -6.603], [-8.418, -12.764, -6.691], [-8.322, -3.455, -6.555], [-8.271, -5.998, -6.657], [-4.121, -3.339, -6.633], [-4.116, -5.907, -6.614], [-8.341, -6.774, -4.214], [-8.341, -9.329, -4.214], [-4.17, -6.774, -4.214], [-4.17, -9.329, -4.214], [-8.341, -13.552, -4.214], [-4.17, -2.551, -4.214], [-4.17, -13.552, -4.214], [-8.341, -2.551, -4.214], [-10.426, -10.163, -3.01], [-10.426, -12.718, -3.01], [-6.256, -10.163, -3.01], [-6.256, -12.718, -3.01], [-6.256, -3.386, -3.01], [-6.256, -5.94, -3.01], [-2.085, -3.386, -3.01], [-2.085, -5.94, -3.01], [-6.256, -6.774, -0.602], [-6.256, -9.329, -0.602], [-2.085, -6.774, -0.602], [-10.426, -9.329, -0.602], [-6.256, -13.552, -0.602], [-2.085, -2.551, -0.602], [-10.426, -13.552, -0.602], [-6.256, -2.551, -0.602], [-8.341, -10.163, 0.602], [-8.341, -12.718, 0.602], [-4.17, -10.163, 0.602], [-4.17, -12.718, 0.602], [-4.17, -3.386, 0.602], [-4.17, -5.94, 0.602], [-8.341, -3.386, 0.602], [-8.341, -5.94, 0.602], [-4.17, -6.774, 3.01], [-4.17, -9.329, 3.01], [-8.341, -6.774, 3.01], [-8.341, -9.329, 3.01], [-4.17, -13.552, 3.01], [-8.341, -2.551, 3.01], [-8.341, -13.552, 3.01], [-4.17, -2.551, 3.01], [-6.256, -10.163, 4.214], [-6.256, -12.718, 4.214], [-10.426, -10.163, 4.214], [-10.426, -12.718, 4.214], [-2.085, -3.386, 4.214], [-2.085, -5.94, 4.214], [-6.256, -3.386, 4.214], [-6.256, -5.94, 4.214], [-2.168, -6.797, 6.604], [-10.431, -9.357, 6.639], [-6.248, -6.815, 6.568], [-6.242, -9.363, 6.621], [-10.396, -13.538, 6.631], [-6.214, -2.537, 6.62], [-6.252, -13.579, 6.608], [-2.071, -2.574, 6.646], [-8.36, -5.851, 7.581], [-8.328, -10.261, 7.761], [-4.231, -5.949, 7.827], [-4.172, -10.201, 7.839], [-4.171, -12.75, 7.838], [-8.303, -12.794, 7.9], [-4.16, -3.374, 7.872], [-8.29, -3.299, 7.864], [-8.277, -6.767, 9.869], [-8.291, -9.294, 10.119], [-4.45, -6.833, 10.213], [-4.223, -9.355, 10.264], [-8.277, -0.024, 10.242], [-4.098, -0.128, 10.332], [-4.184, -2.655, 10.325], [-8.224, -2.566, 10.318], [-2.149, -5.988, 10.954], [-6.188, -12.78, 11.594], [-10.358, -12.557, 11.249], [-6.482, -5.912, 11.413], [-10.387, -9.911, 11.445], [-6.331, -9.978, 11.534], [-2.023, -3.392, 11.421], [-6.268, -3.317, 11.888], [-9.86, -6.778, 13.019], [-7.333, -6.404, 13.598], [-10.394, -12.97, 13.536], [-6.674, -11.485, 13.791], [-8.929, -8.979, 13.711], [-9.01, -0.256, 13.461], [-4.904, -1.975, 13.884], [-9.225, -4.378, 13.894], [-4.814, -9.677, 14.102], [-2.282, -2.026, 13.92], [-10.619, -10.646, 14.309], [-5.092, -7.101, 14.3], [-8.233, -13.275, 14.68], [-6.967, -3.812, 14.759], [-3.002, -5.899, 14.918], [-7.301, -1.308, 14.851], [-7.461, -9.942, 15.447], [-4.442, -3.94, 15.208], [-5.092, -12.41, 15.439], [-9.604, -7.562, 15.638], [-10.103, -12.699, 16.285], [-12.048, -10.552, 16.394], [-7.689, -6.177, 16.342], [-5.73, -8.401, 16.389], [-9.648, -3.916, 16.312], [-3.306, -1.799, 16.258], [-2.016, -0.004, 17.343], [-4.071, -6.632, 17.16], [-8.231, -2.02, 17.183], [-8.452, -11.177, 17.368], [-10.494, -8.97, 17.452], [-6.153, -4.41, 17.166], [-5.249, -10.024, 18.261], [-2.916, -3.323, 18.153], [-11.465, -12.234, 18.272], [-7.257, -7.772, 18.22], [-9.275, -5.538, 18.164], [-5.114, -1.02, 17.805], [-6.754, -11.816, 19.09], [-4.572, -4.957, 19.071], [-8.794, -0.389, 19.268], [-8.815, -9.448, 19.223], [-10.916, -7.164, 19.173], [-6.619, -2.718, 18.946], [-4.049, -0.136, 19.972], [-6.161, -6.585, 20.137], [-1.995, -2.107, 20.159], [-10.379, -11.128, 20.226], [-4.136, -8.865, 20.198], [-8.164, -4.359, 20.04], [-5.256, -12.32, 21.086], [-3.03, -5.456, 20.958], [-7.072, -1.078, 20.909], [-7.086, -9.988, 20.933], [-9.295, -7.732, 21.009], [-5.177, -3.327, 20.957]]}, "structure_relaxed_in_r2scan": {"lattice_angstrom": [[-8.341, 0.0, 0.0], [-4.17, -13.555, 0.0], [-4.752, -5.823, 37.617]], "species": ["Pt", "Pt", "Pt", "Pt", "Pt", "Pt", "Ge", "Ge", "Ge", "Ge", "Ge", "Pt", "Ge", "Ge", "Ge", "Ge", "Ge", "Pt", "Pt", "Pt", "Pt", "Pt", "Pt", "Ge", "Ge", "S", "S", "Cd", "S", "Cd", "S", "Cd", "S", "Cd", "S", "S", "S", "Cd", "Cd", "S", "Cd", "S", "Cd", "Cd", "S", "S", "Cd", "Cd", "S", "Cd", "S", "Cd", "S", "Cd", "S", "Cd", "S", "Cd", "S", "Cd", "S", "Cd", "S", "Cd", "S", "Cd", "S", "Cd", "S", "Cd", "S", "Cd", "S", "Cd", "S", "Cd", "S", "Cd", "S", "Cd", "S", "Cd", "S", "Cd", "S", "Cd", "S", "Cd", "S", "Cd", "S", "Cd", "S", "Cd", "S", "Cd", "S", "Cd", "S", "Cd", "S", "Cd", "S", "Cd", "S", "Cd", "S", "Cd", "S", "Cd", "S", "S", "Cd", "S", "Cd", "S", "S", "Cd", "Cd", "Cd", "S", "Cd", "S", "Cd", "Cd", "S", "S", "S", "S", "S", "S", "Cd", "Cd", "Cd", "Cd", "Ge", "Pt", "Pt", "Pt", "Pt", "Pt", "Pt", "Ge", "Ge", "Ge", "Ge", "Ge", "Ge", "Pt", "Pt", "Ge", "Ge", "Ge", "Ge", "Ge", "Pt", "Pt", "Pt", "Pt", "Pt", "Pt", "Ge", "Ge", "Ge", "Ge", "Ge", "Ge", "Ge", "Ge", "Ge", "Ge", "Ge", "Ge", "Pt", "Pt", "Pt", "Pt", "Pt", "Pt", "Ge", "Ge", "Ge", "Ge", "Ge", "Ge", "Ge", "Ge", "Ge", "Ge", "Ge", "Ge"], "cartesian_positions_angstrom": [[-4.971, -7.039, -15.839], [-9.191, -11.523, -15.805], [-3.013, -0.246, -15.693], [-3.074, -9.377, -15.588], [-7.235, -4.825, -15.589], [-0.897, -2.471, -15.559], [-3.483, -5.284, -14.813], [-5.624, -3.159, -14.787], [-7.214, -10.327, -14.728], [-7.87, -0.532, -14.682], [-9.935, -7.641, -14.526], [-5.299, -11.848, -14.352], [-9.022, -13.379, -14.038], [-6.63, -6.772, -14.009], [-2.526, -1.836, -13.78], [-8.815, -4.336, -13.684], [-3.374, -10.442, -13.358], [-8.098, -8.505, -13.176], [-9.176, -11.105, -13.067], [-6.27, -1.548, -13.086], [-4.095, -3.608, -12.965], [-2.254, -5.899, -12.814], [-11.736, -12.757, -12.495], [-5.693, -13.439, -12.409], [-4.794, -6.001, -12.392], [-7.954, -3.009, -11.812], [-4.21, -9.121, -11.59], [-8.156, -6.654, -11.229], [-8.582, -9.735, -11.173], [-8.922, -13.276, -11.147], [-4.129, -2.375, -10.9], [-6.163, -10.209, -10.413], [-6.547, -12.746, -10.294], [-1.772, -3.258, -10.301], [-1.935, -5.798, -10.252], [-11.13, -12.627, -10.086], [-5.907, -6.126, -10.178], [-6.169, -3.626, -10.055], [-10.846, -10.091, -9.992], [-6.265, -9.424, -7.916], [-2.065, -6.733, -7.873], [-1.986, -2.566, -7.831], [-6.37, -0.061, -7.795], [-2.102, -0.035, -7.84], [-6.272, -2.591, -7.752], [-10.464, -9.265, -7.669], [-6.143, -6.898, -7.724], [-4.233, -10.172, -6.59], [-4.25, -12.712, -6.593], [-8.33, -10.2, -6.626], [-8.401, -12.761, -6.675], [-8.325, -3.462, -6.561], [-8.276, -6.0, -6.652], [-4.113, -3.347, -6.641], [-4.106, -5.907, -6.603], [-8.341, -6.774, -4.214], [-8.341, -9.329, -4.214], [-4.17, -6.774, -4.214], [-4.17, -9.329, -4.214], [-8.341, -13.552, -4.214], [-4.17, -2.551, -4.214], [-4.17, -13.552, -4.214], [-8.341, -2.551, -4.214], [-10.426, -10.163, -3.01], [-10.426, -12.718, -3.01], [-6.256, -10.163, -3.01], [-6.256, -12.718, -3.01], [-6.256, -3.386, -3.01], [-6.256, -5.94, -3.01], [-2.085, -3.386, -3.01], [-2.085, -5.94, -3.01], [-6.256, -6.774, -0.602], [-6.256, -9.329, -0.602], [-2.085, -6.774, -0.602], [-10.426, -9.329, -0.602], [-6.256, -13.552, -0.602], [-2.085, -2.551, -0.602], [-10.426, -13.552, -0.602], [-6.256, -2.551, -0.602], [-8.341, -10.163, 0.602], [-8.341, -12.718, 0.602], [-4.17, -10.163, 0.602], [-4.17, -12.718, 0.602], [-4.17, -3.386, 0.602], [-4.17, -5.94, 0.602], [-8.341, -3.386, 0.602], [-8.341, -5.94, 0.602], [-4.17, -6.774, 3.01], [-4.17, -9.329, 3.01], [-8.341, -6.774, 3.01], [-8.341, -9.329, 3.01], [-4.17, -13.552, 3.01], [-8.341, -2.551, 3.01], [-8.341, -13.552, 3.01], [-4.17, -2.551, 3.01], [-6.256, -10.163, 4.214], [-6.256, -12.718, 4.214], [-10.426, -10.163, 4.214], [-10.426, -12.718, 4.214], [-2.085, -3.386, 4.214], [-2.085, -5.94, 4.214], [-6.256, -3.386, 4.214], [-6.256, -5.94, 4.214], [-2.167, -6.794, 6.612], [-10.412, -9.35, 6.631], [-6.256, -6.813, 6.577], [-6.244, -9.357, 6.617], [-10.388, -13.544, 6.637], [-6.24, -2.537, 6.619], [-6.257, -13.584, 6.614], [-2.086, -2.576, 6.648], [-8.364, -5.86, 7.597], [-8.323, -10.259, 7.788], [-4.236, -5.934, 7.808], [-4.16, -10.199, 7.817], [-4.167, -12.743, 7.814], [-8.302, -12.79, 7.897], [-4.186, -3.366, 7.883], [-8.308, -3.312, 7.888], [-8.316, -6.79, 9.896], [-8.233, -9.307, 10.148], [-4.468, -6.786, 10.212], [-4.168, -9.304, 10.212], [-8.236, -0.001, 10.23], [-4.094, -0.097, 10.364], [-4.242, -2.621, 10.326], [-8.264, -2.538, 10.321], [-2.17, -5.91, 10.934], [-6.146, -12.786, 11.569], [-10.347, -12.454, 11.213], [-6.509, -5.87, 11.376], [-10.369, -9.811, 11.508], [-6.209, -10.06, 11.485], [-2.085, -3.31, 11.493], [-6.309, -3.305, 11.91], [-9.946, -6.755, 13.006], [-7.416, -6.329, 13.572], [-10.331, -12.946, 13.486], [-6.625, -11.575, 13.752], [-8.983, -8.889, 13.766], [-8.89, -0.296, 13.485], [-4.912, -1.97, 13.872], [-9.204, -4.406, 13.911], [-4.844, -9.639, 14.148], [-2.202, -2.029, 14.022], [-10.426, -10.705, 14.432], [-5.183, -7.019, 14.3], [-8.172, -13.3, 14.642], [-6.976, -3.764, 14.804], [-3.07, -5.902, 14.922], [-7.196, -1.225, 14.965], [-7.432, -9.958, 15.355], [-4.463, -3.921, 15.235], [-5.055, -12.413, 15.419], [-9.663, -7.504, 15.705], [-10.058, -12.756, 16.286], [-12.016, -10.536, 16.329], [-7.707, -6.158, 16.327], [-5.693, -8.421, 16.358], [-9.709, -3.909, 16.306], [-3.369, -1.77, 16.259], [-1.989, -0.025, 17.288], [-4.098, -6.642, 17.164], [-8.233, -2.11, 17.192], [-8.362, -11.197, 17.302], [-10.474, -8.958, 17.519], [-6.198, -4.4, 17.213], [-5.222, -10.038, 18.234], [-2.975, -3.326, 18.139], [-11.471, -12.239, 18.231], [-7.228, -7.784, 18.166], [-9.276, -5.537, 18.153], [-5.136, -1.027, 17.864], [-6.691, -11.878, 19.052], [-4.618, -4.969, 19.069], [-8.802, -0.42, 19.26], [-8.712, -9.536, 19.187], [-10.973, -7.11, 19.192], [-6.656, -2.723, 19.009], [-4.09, -0.087, 19.996], [-6.155, -6.662, 20.116], [-2.056, -2.113, 20.156], [-10.36, -11.137, 20.158], [-4.12, -8.916, 20.166], [-8.201, -4.4, 20.067], [-5.245, -12.367, 21.103], [-3.079, -5.417, 20.979], [-7.102, -1.081, 20.963], [-7.037, -10.069, 20.924], [-9.296, -7.784, 20.917], [-5.206, -3.355, 20.984]]}}, {"contact_face": "(010)", "contact_strains_percent": [0.1, -5.7], "area_angstrom2": 113.1, "formula": "Cd56Ge65Pt34S57", "electron_barrier_eV": 0.44, "hole_barrier_eV": 1.73, "interface_energy_J_per_m2": 1.04, "k_mesh": [4, 2, 1], "largest_force_eV_per_angstrom": 0.086, "relaxation_settled": true, "thickest_mixed_layer_angstrom": 0.3, "contact_atoms": 99, "contact_atoms_over_3.6_angstrom_from_the_semiconductors": 74, "structure_from_the_learned_potential": {"lattice_angstrom": [[4.17, 6.778, 0.0], [-12.511, 6.778, 0.0], [-0.638, 0.175, 41.066]], "species": ["Ge", "Ge", "Ge", "Ge", "Ge", "Ge", "Ge", "Ge", "Ge", "Ge", "Ge", "Ge", "Pt", "Ge", "Pt", "Pt", "Pt", "Pt", "Pt", "Ge", "Ge", "Ge", "Ge", "Ge", "Ge", "Cd", "Cd", "Cd", "S", "S", "S", "S", "Cd", "S", "S", "Cd", "Cd", "S", "Cd", "Cd", "S", "Cd", "Cd", "S", "S", "S", "S", "Cd", "Cd", "Cd", "S", "Cd", "S", "Cd", "S", "Cd", "S", "Cd", "S", "Cd", "S", "Cd", "S", "Cd", "S", "Cd", "S", "Cd", "S", "Cd", "S", "Cd", "S", "Cd", "S", "Cd", "S", "Cd", "S", "Cd", "S", "Cd", "S", "Cd", "S", "Cd", "S", "Cd", "S", "Cd", "S", "Cd", "S", "Cd", "S", "Cd", "S", "Cd", "S", "Cd", "S", "Cd", "S", "Cd", "S", "Cd", "S", "Cd", "S", "Cd", "S", "Cd", "S", "Cd", "Cd", "S", "S", "S", "Cd", "Cd", "S", "S", "Cd", "S", "Cd", "Cd", "Cd", "S", "S", "Cd", "S", "S", "Cd", "S", "S", "Cd", "Cd", "Ge", "Ge", "Ge", "Ge", "S", "Pt", "Pt", "Pt", "Pt", "Pt", "Pt", "Pt", "Ge", "Ge", "Ge", "Ge", "Ge", "Ge", "Ge", "Ge", "Ge", "Ge", "Ge", "Ge", "Ge", "Ge", "Pt", "Pt", "Pt", "Pt", "Pt", "Pt", "Pt", "Ge", "Ge", "Ge", "Ge", "Ge", "Ge", "Ge", "Ge", "Ge", "Ge", "Ge", "Ge", "Ge", "Ge", "Pt", "Pt", "Pt", "Pt", "Pt", "Pt", "Pt", "Ge", "Ge", "Ge", "Ge", "Ge", "Ge", "Ge", "Ge", "Ge", "Ge", "Ge", "Ge", "Ge", "Ge", "Pt", "Pt", "Pt", "Pt", "Pt", "Pt", "Pt"], "cartesian_positions_angstrom": [[-8.721, 8.368, -16.567], [-3.144, 9.345, -16.602], [-8.041, 5.406, -16.507], [-9.299, 11.06, -16.544], [-2.688, 6.513, -16.394], [-2.304, 3.43, -16.529], [2.824, 7.048, -16.244], [-0.069, 5.16, -15.018], [-5.703, 7.428, -14.926], [-4.928, 4.554, -14.95], [-0.103, 8.348, -14.881], [-6.445, 10.193, -14.854], [-7.937, 12.156, -14.776], [-10.29, 7.105, -14.51], [-0.009, 1.386, -14.384], [-7.11, 5.479, -14.265], [-2.249, 9.504, -14.288], [-8.023, 8.146, -14.214], [-1.745, 6.718, -14.092], [-2.114, 2.596, -14.124], [0.914, 3.442, -13.504], [-9.008, 10.298, -13.49], [-3.035, 4.756, -13.36], [-4.409, 10.475, -13.385], [-3.88, 7.84, -13.321], [-0.053, 0.13, -11.907], [-0.233, 6.83, -11.801], [-8.345, 6.911, -11.783], [0.142, 4.184, -11.414], [-8.435, 11.06, -11.348], [-4.028, 4.487, -11.227], [-4.292, 11.062, -11.146], [-4.216, 7.06, -10.85], [1.982, 7.534, -10.525], [-10.493, 7.508, -10.398], [-6.206, 3.449, -10.214], [-1.994, 3.252, -10.235], [-6.509, 7.595, -10.064], [-10.411, 10.002, -10.07], [-6.418, 10.101, -10.085], [-1.929, 7.72, -10.03], [2.084, 6.805, -8.046], [-10.478, 6.789, -7.943], [-2.045, 4.184, -7.852], [-6.226, 4.239, -7.786], [2.07, 4.242, -7.787], [-6.269, 11.014, -7.746], [-2.012, 6.74, -7.686], [-6.334, 6.78, -7.655], [-4.131, 3.378, -6.611], [0.102, 7.603, -6.618], [0.0, 3.34, -6.588], [-0.044, 0.793, -6.686], [-4.151, 10.162, -6.607], [-4.163, 7.603, -6.62], [-8.366, 10.177, -6.59], [-8.459, 7.624, -6.604], [0.0, 6.781, -4.214], [0.0, 4.226, -4.214], [0.0, 0.003, -4.214], [-8.341, 11.004, -4.214], [-4.17, 6.781, -4.214], [-4.17, 4.226, -4.214], [-8.341, 6.781, -4.214], [-4.17, 11.004, -4.214], [-2.085, 3.392, -3.01], [2.085, 7.615, -3.01], [2.085, 3.392, -3.01], [-10.426, 7.615, -3.01], [-6.256, 3.392, -3.01], [-2.085, 7.615, -3.01], [-6.256, 10.169, -3.01], [-6.256, 7.615, -3.01], [2.085, 6.781, -0.602], [2.085, 4.226, -0.602], [-10.426, 6.781, -0.602], [-6.256, 11.004, -0.602], [-2.085, 6.781, -0.602], [-2.085, 4.226, -0.602], [-6.256, 6.781, -0.602], [-6.256, 4.226, -0.602], [0.0, 3.392, 0.602], [0.0, 0.837, 0.602], [-8.341, 10.169, 0.602], [-8.341, 7.615, 0.602], [-4.17, 3.392, 0.602], [0.0, 7.615, 0.602], [-4.17, 10.169, 0.602], [-4.17, 7.615, 0.602], [0.0, 0.003, 3.01], [-8.341, 11.004, 3.01], [-8.341, 6.781, 3.01], [-4.17, 11.004, 3.01], [0.0, 6.781, 3.01], [0.0, 4.226, 3.01], [-4.17, 6.781, 3.01], [-4.17, 4.226, 3.01], [2.085, 3.392, 4.214], [-10.426, 7.615, 4.214], [-6.256, 10.169, 4.214], [-6.256, 7.615, 4.214], [-2.085, 3.392, 4.214], [2.085, 7.615, 4.214], [-6.256, 3.392, 4.214], [-2.085, 7.615, 4.214], [-10.444, 6.749, 6.593], [-6.254, 10.974, 6.626], [-6.236, 6.804, 6.635], [-6.172, 4.246, 6.607], [2.029, 6.827, 6.615], [2.007, 4.27, 6.57], [-2.035, 6.775, 6.618], [-2.106, 4.216, 6.649], [-8.427, 10.134, 7.65], [-4.094, 10.167, 7.708], [-0.019, 0.865, 7.75], [-4.122, 7.621, 7.83], [-8.373, 7.592, 7.814], [-0.012, 3.433, 7.866], [-4.161, 3.399, 7.929], [0.002, 7.61, 7.944], [-8.535, 10.956, 10.038], [3.972, 6.734, 10.073], [-4.039, 11.111, 10.095], [-3.949, 6.766, 10.226], [-8.511, 6.845, 10.254], [0.076, 6.658, 10.342], [0.074, 4.135, 10.297], [-4.166, 4.262, 10.359], [-6.244, 10.329, 10.885], [-6.19, 7.688, 11.099], [-1.941, 7.819, 11.424], [-2.067, 3.348, 11.475], [-10.691, 7.509, 11.492], [2.11, 7.552, 11.618], [-6.322, 3.808, 11.742], [-10.313, 10.252, 11.804], [-6.331, 7.593, 13.41], [-6.85, 10.503, 13.396], [-11.72, 6.553, 13.44], [-1.72, 7.812, 13.748], [0.075, 3.894, 13.709], [2.692, 7.337, 14.055], [-8.45, 8.679, 14.21], [-9.053, 11.366, 14.21], [-7.861, 5.889, 14.264], [-2.15, 3.348, 14.289], [-2.744, 10.009, 14.362], [-3.034, 5.992, 14.702], [-4.616, 4.202, 14.384], [0.505, 8.291, 14.894], [-4.378, 8.027, 14.94], [1.252, 5.542, 15.017], [-5.055, 10.738, 15.058], [-10.649, 9.62, 15.054], [-9.963, 6.866, 15.066], [-0.579, 0.82, 16.376], [-8.219, 11.546, 16.557], [-7.608, 8.797, 16.567], [-6.98, 6.0, 16.525], [-1.745, 6.488, 16.655], [-1.291, 3.636, 16.612], [-1.963, 9.732, 16.705], [-6.002, 10.584, 17.395], [-10.888, 6.609, 17.343], [0.932, 2.623, 17.346], [-0.137, 8.22, 17.336], [0.376, 5.403, 17.361], [-4.868, 4.994, 17.247], [-5.412, 7.829, 17.314], [-8.718, 5.623, 18.235], [-9.399, 8.418, 18.239], [2.516, 4.41, 18.24], [-3.101, 3.477, 18.24], [1.955, 7.228, 18.191], [-3.434, 6.658, 18.375], [-3.856, 9.549, 18.271], [-6.892, 10.382, 19.744], [-7.569, 13.177, 19.689], [0.031, 2.511, 19.672], [-0.919, 8.391, 19.713], [-0.484, 5.405, 19.718], [-5.703, 4.731, 19.618], [-6.289, 7.591, 19.693], [-9.089, 11.354, 20.562], [2.82, 7.398, 20.526], [-2.053, 3.637, 20.538], [-2.921, 9.653, 20.58], [-2.489, 6.684, 20.62], [-7.832, 5.77, 20.555], [-8.485, 8.576, 20.559], [-5.112, 10.678, 21.456], [-10.015, 6.743, 21.44], [-10.699, 9.572, 21.373], [0.786, 8.535, 21.457], [1.266, 5.64, 21.457], [-4.013, 4.893, 21.408], [-4.53, 7.886, 21.436], [-8.167, 11.562, 22.859], [-0.514, 0.801, 22.875], [-1.15, 3.721, 22.867], [-1.849, 9.714, 22.908], [-1.605, 6.719, 22.92], [-6.94, 5.95, 22.861], [-7.558, 8.741, 22.857], [-6.043, 10.54, 23.817], [-10.851, 6.604, 23.837], [0.927, 2.622, 23.722], [0.077, 8.271, 23.815], [0.4, 5.453, 23.826], [-4.866, 4.994, 23.756], [-5.449, 7.782, 23.775]]}, "structure_relaxed_in_r2scan": {"lattice_angstrom": [[4.17, 6.778, 0.0], [-12.511, 6.778, 0.0], [-0.647, 0.188, 41.085]], "species": ["Ge", "Ge", "Ge", "Ge", "Ge", "Ge", "Ge", "Ge", "Ge", "Ge", "Ge", "Ge", "Pt", "Ge", "Pt", "Pt", "Pt", "Pt", "Pt", "Ge", "Ge", "Ge", "Ge", "Ge", "Ge", "Cd", "Cd", "Cd", "S", "S", "S", "S", "Cd", "S", "S", "Cd", "Cd", "S", "Cd", "Cd", "S", "Cd", "Cd", "S", "S", "S", "S", "Cd", "Cd", "Cd", "S", "Cd", "S", "Cd", "S", "Cd", "S", "Cd", "S", "Cd", "S", "Cd", "S", "Cd", "S", "Cd", "S", "Cd", "S", "Cd", "S", "Cd", "S", "Cd", "S", "Cd", "S", "Cd", "S", "Cd", "S", "Cd", "S", "Cd", "S", "Cd", "S", "Cd", "S", "Cd", "S", "Cd", "S", "Cd", "S", "Cd", "S", "Cd", "S", "Cd", "S", "Cd", "S", "Cd", "S", "Cd", "S", "Cd", "S", "Cd", "S", "Cd", "S", "Cd", "Cd", "S", "S", "S", "Cd", "Cd", "S", "S", "Cd", "S", "Cd", "Cd", "Cd", "S", "S", "Cd", "S", "S", "Cd", "S", "S", "Cd", "Cd", "Ge", "Ge", "Ge", "Ge", "S", "Pt", "Pt", "Pt", "Pt", "Pt", "Pt", "Pt", "Ge", "Ge", "Ge", "Ge", "Ge", "Ge", "Ge", "Ge", "Ge", "Ge", "Ge", "Ge", "Ge", "Ge", "Pt", "Pt", "Pt", "Pt", "Pt", "Pt", "Pt", "Ge", "Ge", "Ge", "Ge", "Ge", "Ge", "Ge", "Ge", "Ge", "Ge", "Ge", "Ge", "Ge", "Ge", "Pt", "Pt", "Pt", "Pt", "Pt", "Pt", "Pt", "Ge", "Ge", "Ge", "Ge", "Ge", "Ge", "Ge", "Ge", "Ge", "Ge", "Ge", "Ge", "Ge", "Ge", "Pt", "Pt", "Pt", "Pt", "Pt", "Pt", "Pt"], "cartesian_positions_angstrom": [[-8.757, 8.321, -16.587], [-3.135, 9.326, -16.604], [-8.05, 5.407, -16.552], [-9.323, 11.072, -16.628], [-2.681, 6.534, -16.406], [-2.318, 3.392, -16.54], [2.829, 7.035, -16.23], [-0.042, 5.2, -15.013], [-5.702, 7.473, -14.943], [-4.944, 4.583, -14.972], [-0.089, 8.35, -14.909], [-6.442, 10.154, -14.864], [-7.936, 12.134, -14.85], [-10.32, 7.118, -14.528], [-0.05, 1.35, -14.315], [-7.122, 5.52, -14.32], [-2.269, 9.511, -14.296], [-8.061, 8.15, -14.23], [-1.742, 6.746, -14.103], [-2.143, 2.606, -14.102], [0.894, 3.438, -13.497], [-9.005, 10.318, -13.513], [-3.058, 4.784, -13.357], [-4.409, 10.562, -13.435], [-3.88, 7.836, -13.326], [-0.035, 0.13, -11.859], [-0.254, 6.823, -11.792], [-8.288, 6.874, -11.805], [0.152, 4.188, -11.392], [-8.436, 11.073, -11.35], [-4.02, 4.525, -11.204], [-4.27, 11.033, -11.155], [-4.23, 7.119, -10.865], [1.981, 7.55, -10.511], [-10.454, 7.512, -10.397], [-6.177, 3.45, -10.23], [-1.991, 3.273, -10.238], [-6.523, 7.609, -10.03], [-10.399, 10.01, -10.068], [-6.416, 10.115, -10.113], [-1.924, 7.722, -10.003], [2.081, 6.799, -8.048], [-10.466, 6.78, -7.953], [-2.042, 4.184, -7.837], [-6.226, 4.235, -7.785], [2.075, 4.241, -7.772], [-6.265, 11.011, -7.752], [-2.014, 6.733, -7.69], [-6.333, 6.764, -7.651], [-4.134, 3.371, -6.619], [0.1, 7.603, -6.608], [0.005, 3.332, -6.593], [-0.037, 0.79, -6.686], [-4.148, 10.155, -6.619], [-4.165, 7.603, -6.61], [-8.354, 10.172, -6.596], [-8.456, 7.626, -6.595], [0.0, 6.781, -4.214], [0.0, 4.226, -4.214], [0.0, 0.003, -4.214], [-8.341, 11.004, -4.214], [-4.17, 6.781, -4.214], [-4.17, 4.226, -4.214], [-8.341, 6.781, -4.214], [-4.17, 11.004, -4.214], [-2.085, 3.392, -3.01], [2.085, 7.615, -3.01], [2.085, 3.392, -3.01], [-10.426, 7.615, -3.01], [-6.256, 3.392, -3.01], [-2.085, 7.615, -3.01], [-6.256, 10.169, -3.01], [-6.256, 7.615, -3.01], [2.085, 6.781, -0.602], [2.085, 4.226, -0.602], [-10.426, 6.781, -0.602], [-6.256, 11.004, -0.602], [-2.085, 6.781, -0.602], [-2.085, 4.226, -0.602], [-6.256, 6.781, -0.602], [-6.256, 4.226, -0.602], [0.0, 3.392, 0.602], [0.0, 0.837, 0.602], [-8.341, 10.169, 0.602], [-8.341, 7.615, 0.602], [-4.17, 3.392, 0.602], [0.0, 7.615, 0.602], [-4.17, 10.169, 0.602], [-4.17, 7.615, 0.602], [0.0, 0.003, 3.01], [-8.341, 11.004, 3.01], [-8.341, 6.781, 3.01], [-4.17, 11.004, 3.01], [0.0, 6.781, 3.01], [0.0, 4.226, 3.01], [-4.17, 6.781, 3.01], [-4.17, 4.226, 3.01], [2.085, 3.392, 4.214], [-10.426, 7.615, 4.214], [-6.256, 10.169, 4.214], [-6.256, 7.615, 4.214], [-2.085, 3.392, 4.214], [2.085, 7.615, 4.214], [-6.256, 3.392, 4.214], [-2.085, 7.615, 4.214], [-10.453, 6.742, 6.601], [-6.257, 10.97, 6.621], [-6.24, 6.797, 6.644], [-6.176, 4.243, 6.601], [2.028, 6.814, 6.618], [2.008, 4.265, 6.565], [-2.039, 6.77, 6.626], [-2.108, 4.217, 6.64], [-8.428, 10.128, 7.669], [-4.097, 10.159, 7.715], [-0.028, 0.859, 7.748], [-4.127, 7.618, 7.829], [-8.379, 7.59, 7.805], [-0.015, 3.421, 7.864], [-4.163, 3.389, 7.928], [-0.0, 7.604, 7.934], [-8.547, 10.949, 10.04], [3.948, 6.724, 10.084], [-4.025, 11.095, 10.083], [-3.967, 6.791, 10.251], [-8.505, 6.825, 10.25], [0.084, 6.646, 10.346], [0.085, 4.124, 10.278], [-4.136, 4.276, 10.331], [-6.24, 10.357, 10.919], [-6.216, 7.697, 11.112], [-1.937, 7.846, 11.402], [-2.04, 3.347, 11.488], [-10.7, 7.453, 11.472], [2.095, 7.554, 11.615], [-6.281, 3.802, 11.722], [-10.287, 10.157, 11.838], [-6.325, 7.548, 13.423], [-6.837, 10.502, 13.406], [-11.734, 6.609, 13.493], [-1.71, 7.827, 13.742], [0.044, 3.964, 13.688], [2.685, 7.346, 14.068], [-8.448, 8.683, 14.239], [-9.008, 11.361, 14.22], [-7.839, 5.883, 14.303], [-2.174, 3.381, 14.298], [-2.734, 10.032, 14.35], [-3.035, 6.013, 14.672], [-4.602, 4.197, 14.375], [0.505, 8.3, 14.916], [-4.37, 8.067, 14.932], [1.272, 5.559, 15.044], [-5.058, 10.747, 15.075], [-10.673, 9.673, 15.034], [-9.935, 6.841, 15.073], [-0.57, 0.826, 16.362], [-8.201, 11.549, 16.58], [-7.607, 8.819, 16.588], [-6.952, 6.016, 16.553], [-1.752, 6.446, 16.633], [-1.302, 3.639, 16.606], [-1.926, 9.774, 16.695], [-5.988, 10.574, 17.421], [-10.888, 6.628, 17.338], [0.906, 2.631, 17.334], [-0.18, 8.197, 17.329], [0.365, 5.382, 17.393], [-4.833, 5.034, 17.259], [-5.399, 7.845, 17.306], [-8.712, 5.626, 18.23], [-9.411, 8.43, 18.237], [2.518, 4.392, 18.233], [-3.126, 3.443, 18.228], [1.938, 7.223, 18.164], [-3.427, 6.692, 18.384], [-3.839, 9.574, 18.258], [-6.884, 10.366, 19.766], [-7.587, 13.186, 19.674], [0.001, 2.486, 19.68], [-0.916, 8.398, 19.715], [-0.527, 5.374, 19.739], [-5.696, 4.737, 19.636], [-6.315, 7.611, 19.686], [-9.066, 11.349, 20.542], [2.799, 7.363, 20.514], [-2.106, 3.6, 20.543], [-2.893, 9.661, 20.576], [-2.494, 6.707, 20.63], [-7.821, 5.78, 20.551], [-8.508, 8.58, 20.569], [-5.083, 10.669, 21.46], [-10.006, 6.731, 21.405], [-10.698, 9.59, 21.325], [0.781, 8.502, 21.462], [1.262, 5.608, 21.44], [-3.998, 4.91, 21.416], [-4.531, 7.905, 21.412], [-8.145, 11.528, 22.842], [-0.529, 0.798, 22.857], [-1.176, 3.717, 22.855], [-1.809, 9.711, 22.944], [-1.621, 6.734, 22.928], [-6.937, 5.95, 22.871], [-7.584, 8.754, 22.874], [-6.008, 10.52, 23.837], [-10.857, 6.575, 23.79], [0.925, 2.626, 23.664], [0.106, 8.245, 23.828], [0.353, 5.432, 23.8], [-4.848, 5.016, 23.76], [-5.463, 7.797, 23.752]]}}, {"contact_face": "(010)", "contact_strains_percent": [4.8, -5.3], "area_angstrom2": 84.8, "formula": "Cd42Ge47Pt25S43", "electron_barrier_eV": 0.49, "hole_barrier_eV": 1.68, "interface_energy_J_per_m2": 0.96, "rough_electron_barriers_at_the_semiconductors_upper_and_lower_faces_from_the_field_in_its_middle_eV": [0.41, 0.57], "k_mesh": [4, 2, 1], "largest_force_eV_per_angstrom": 0.081, "relaxation_settled": true, "thickest_mixed_layer_angstrom": 0.2, "contact_atoms": 72, "contact_atoms_over_3.6_angstrom_from_the_semiconductors": 53, "structure_from_the_learned_potential": {"lattice_angstrom": [[0.0, 6.778, 0.0], [-12.511, 0.0, 0.0], [4.294, -3.273, 40.835]], "species": ["Ge", "Ge", "Ge", "Ge", "Ge", "Ge", "Ge", "Ge", "Ge", "Ge", "Pt", "Pt", "Pt", "Pt", "Pt", "Ge", "Ge", "Ge", "Ge", "Cd", "Cd", "S", "S", "S", "Cd", "Cd", "S", "Cd", "S", "S", "Cd", "S", "Cd", "S", "Cd", "S", "Cd", "Cd", "S", "Cd", "S", "Cd", "S", "Cd", "S", "Cd", "S", "Cd", "S", "Cd", "S", "Cd", "S", "Cd", "S", "Cd", "S", "Cd", "S", "Cd", "S", "Cd", "S", "Cd", "S", "Cd", "S", "Cd", "S", "Cd", "S", "Cd", "S", "Cd", "S", "Cd", "S", "Cd", "S", "Cd", "S", "Cd", "S", "Cd", "S", "S", "Cd", "Cd", "Cd", "S", "S", "Cd", "S", "S", "S", "Cd", "Cd", "S", "S", "Cd", "Cd", "Cd", "S", "Ge", "Ge", "Ge", "S", "Pt", "Pt", "Pt", "Pt", "Pt", "Ge", "Ge", "Ge", "Ge", "Ge", "Ge", "Ge", "Ge", "Ge", "Ge", "Pt", "Pt", "Pt", "Pt", "Pt", "Ge", "Ge", "Ge", "Ge", "Ge", "Ge", "Ge", "Ge", "Ge", "Ge", "Pt", "Pt", "Pt", "Pt", "Pt", "Ge", "Ge", "Ge", "Ge", "Ge", "Ge", "Ge", "Ge", "Ge", "Ge", "Pt", "Pt", "Pt", "Pt", "Pt"], "cartesian_positions_angstrom": [[-2.453, 4.265, -16.577], [-9.928, 0.217, -16.55], [-7.439, 1.553, -16.49], [-12.443, 5.588, -16.509], [-5.0, 2.832, -16.452], [-7.453, 5.02, -14.943], [-12.472, 2.231, -14.961], [-2.426, 0.92, -14.945], [-9.98, 3.608, -14.925], [-5.065, 6.187, -14.811], [-2.138, 3.371, -14.304], [-9.642, 6.09, -14.313], [-12.147, 4.702, -14.231], [-4.595, 1.794, -14.187], [-7.213, 0.695, -14.164], [-7.945, 2.945, -13.545], [-11.657, 0.396, -13.505], [-1.79, 5.754, -13.51], [-4.388, 4.136, -13.437], [-4.304, 0.501, -11.747], [-8.419, 6.76, -11.752], [-12.391, 4.152, -11.536], [-8.337, 4.055, -11.496], [-4.26, 4.562, -11.174], [-0.122, 6.711, -11.051], [-2.022, 3.479, -10.315], [-6.399, 0.821, -10.282], [-10.436, 3.23, -10.22], [-2.246, 0.947, -10.19], [-10.365, 0.699, -10.17], [-6.301, 3.348, -10.125], [-2.062, 4.265, -7.866], [-6.261, 0.022, -7.879], [-10.421, 4.172, -7.845], [-2.144, 0.048, -7.786], [-6.263, 4.241, -7.773], [-10.4, 6.73, -7.744], [-8.351, 3.375, -6.601], [-8.321, 0.825, -6.604], [-4.135, 3.424, -6.63], [-4.219, 0.866, -6.607], [-12.518, 3.394, -6.621], [-12.522, 0.829, -6.629], [-4.17, 0.003, -4.214], [-4.17, 4.226, -4.214], [-12.511, 0.003, -4.214], [-12.511, 4.226, -4.214], [-8.341, 0.003, -4.214], [-8.341, 4.226, -4.214], [-6.256, 3.392, -3.01], [-6.256, 0.837, -3.01], [-2.085, 3.392, -3.01], [-2.085, 0.837, -3.01], [-10.426, 3.392, -3.01], [-10.426, 0.837, -3.01], [-2.085, 0.003, -0.602], [-2.085, 4.226, -0.602], [-10.426, 0.003, -0.602], [-10.426, 4.226, -0.602], [-6.256, 0.003, -0.602], [-6.256, 4.226, -0.602], [-4.17, 3.392, 0.602], [-4.17, 0.837, 0.602], [-12.511, 3.392, 0.602], [-12.511, 0.837, 0.602], [-8.341, 3.392, 0.602], [-8.341, 0.837, 0.602], [-12.511, 0.003, 3.01], [-12.511, 4.226, 3.01], [-8.341, 0.003, 3.01], [-8.341, 4.226, 3.01], [-4.17, 0.003, 3.01], [-4.17, 4.226, 3.01], [-2.085, 3.392, 4.214], [-2.085, 0.837, 4.214], [-10.426, 3.392, 4.214], [-10.426, 0.837, 4.214], [-6.256, 3.392, 4.214], [-6.256, 0.837, 4.214], [-10.458, 0.016, 6.627], [-10.384, 4.228, 6.617], [-6.335, -0.008, 6.604], [-6.268, 4.219, 6.609], [-2.003, 0.024, 6.611], [-2.027, 4.246, 6.612], [-4.171, 0.87, 7.639], [-4.144, 3.415, 7.731], [-12.464, 3.414, 7.809], [-8.319, 3.341, 7.82], [-8.386, 0.782, 7.901], [0.013, 0.856, 7.954], [-4.119, 6.764, 9.968], [-4.165, 4.255, 10.126], [-12.373, 4.336, 10.2], [-8.244, 4.106, 10.248], [-8.52, 6.63, 10.292], [-12.474, 0.116, 10.428], [-6.242, 0.69, 11.172], [-2.252, 1.056, 11.326], [-2.05, 3.746, 11.359], [-10.362, 3.33, 11.452], [-6.151, 3.405, 11.566], [-10.402, 0.787, 11.754], [-5.821, 0.452, 13.427], [-3.143, 1.634, 13.478], [-0.304, 3.309, 13.604], [-9.358, 4.576, 13.634], [-2.636, 3.988, 14.147], [-5.308, 2.873, 14.122], [-10.227, 6.765, 14.22], [-0.271, 5.622, 14.39], [-7.814, 1.51, 14.373], [-4.839, 5.292, 14.762], [-12.318, 1.243, 14.954], [-7.411, 3.923, 14.944], [-2.456, 6.532, 14.969], [-9.926, 2.559, 15.041], [-4.899, 1.937, 16.469], [-9.955, 6.006, 16.525], [-2.424, 3.212, 16.516], [-12.436, 4.627, 16.61], [-7.445, 0.539, 16.554], [-0.284, 2.116, 17.316], [-10.307, 3.501, 17.325], [-2.795, 0.727, 17.278], [-5.292, 6.205, 17.187], [-7.807, 4.85, 17.247], [-0.685, 6.454, 18.152], [-10.678, 1.014, 18.128], [-3.196, 5.044, 18.09], [-5.671, 3.725, 18.066], [-8.178, 2.377, 18.117], [-0.672, 3.005, 19.65], [-10.677, 4.376, 19.643], [-3.177, 1.649, 19.609], [-5.665, 0.302, 19.563], [-8.169, 5.722, 19.593], [-0.295, 5.494, 20.446], [-10.298, 0.08, 20.427], [-2.798, 4.144, 20.425], [-5.294, 2.802, 20.396], [-7.788, 1.433, 20.416], [-2.421, 6.638, 21.236], [-12.43, 1.202, 21.266], [-4.918, 5.296, 21.21], [-7.418, 3.927, 21.205], [-9.921, 2.564, 21.226], [-12.436, 4.568, 22.768], [-9.912, 5.914, 22.728], [-2.399, 3.241, 22.754], [-4.908, 1.877, 22.72], [-7.409, 0.501, 22.727], [-0.308, 2.07, 23.623], [-10.306, 3.467, 23.561], [-2.799, 0.781, 23.574], [-5.287, 6.205, 23.572], [-7.79, 4.818, 23.545]]}, "structure_relaxed_in_r2scan": {"lattice_angstrom": [[0.0, 6.778, 0.0], [-12.511, 0.0, 0.0], [4.323, -3.269, 40.78]], "species": ["Ge", "Ge", "Ge", "Ge", "Ge", "Ge", "Ge", "Ge", "Ge", "Ge", "Pt", "Pt", "Pt", "Pt", "Pt", "Ge", "Ge", "Ge", "Ge", "Cd", "Cd", "S", "S", "S", "Cd", "Cd", "S", "Cd", "S", "S", "Cd", "S", "Cd", "S", "Cd", "S", "Cd", "Cd", "S", "Cd", "S", "Cd", "S", "Cd", "S", "Cd", "S", "Cd", "S", "Cd", "S", "Cd", "S", "Cd", "S", "Cd", "S", "Cd", "S", "Cd", "S", "Cd", "S", "Cd", "S", "Cd", "S", "Cd", "S", "Cd", "S", "Cd", "S", "Cd", "S", "Cd", "S", "Cd", "S", "Cd", "S", "Cd", "S", "Cd", "S", "S", "Cd", "Cd", "Cd", "S", "S", "Cd", "S", "S", "S", "Cd", "Cd", "S", "S", "Cd", "Cd", "Cd", "S", "Ge", "Ge", "Ge", "S", "Pt", "Pt", "Pt", "Pt", "Pt", "Ge", "Ge", "Ge", "Ge", "Ge", "Ge", "Ge", "Ge", "Ge", "Ge", "Pt", "Pt", "Pt", "Pt", "Pt", "Ge", "Ge", "Ge", "Ge", "Ge", "Ge", "Ge", "Ge", "Ge", "Ge", "Pt", "Pt", "Pt", "Pt", "Pt", "Ge", "Ge", "Ge", "Ge", "Ge", "Ge", "Ge", "Ge", "Ge", "Ge", "Pt", "Pt", "Pt", "Pt", "Pt"], "cartesian_positions_angstrom": [[-2.51, 4.261, -16.554], [-9.96, 0.228, -16.582], [-7.465, 1.557, -16.51], [-12.472, 5.574, -16.554], [-5.05, 2.833, -16.461], [-7.44, 5.063, -14.946], [-12.515, 2.224, -14.957], [-2.479, 0.981, -14.938], [-9.926, 3.662, -14.967], [-5.085, 6.169, -14.792], [-2.156, 3.445, -14.258], [-9.622, 6.11, -14.343], [-12.11, 4.627, -14.297], [-4.64, 1.801, -14.182], [-7.204, 0.747, -14.161], [-7.905, 3.007, -13.56], [-11.677, 0.368, -13.564], [-1.625, 5.874, -13.582], [-4.432, 4.13, -13.461], [-4.331, 0.524, -11.744], [-8.391, 6.76, -11.772], [-12.395, 4.137, -11.519], [-8.315, 4.025, -11.473], [-4.232, 4.563, -11.207], [-0.125, 6.726, -11.088], [-2.014, 3.469, -10.322], [-6.396, 0.82, -10.237], [-10.443, 3.215, -10.222], [-2.253, 0.942, -10.172], [-10.359, 0.681, -10.177], [-6.267, 3.343, -10.124], [-2.062, 4.259, -7.863], [-6.258, 0.01, -7.859], [-10.414, 4.168, -7.844], [-2.139, 0.035, -7.792], [-6.256, 4.234, -7.766], [-10.402, 6.724, -7.759], [-8.349, 3.365, -6.604], [-8.328, 0.822, -6.598], [-4.129, 3.414, -6.632], [-4.209, 0.862, -6.597], [-12.513, 3.388, -6.628], [-12.518, 0.827, -6.627], [-4.17, 0.003, -4.214], [-4.17, 4.226, -4.214], [-12.511, 0.003, -4.214], [-12.511, 4.226, -4.214], [-8.341, 0.003, -4.214], [-8.341, 4.226, -4.214], [-6.256, 3.392, -3.01], [-6.256, 0.837, -3.01], [-2.085, 3.392, -3.01], [-2.085, 0.837, -3.01], [-10.426, 3.392, -3.01], [-10.426, 0.837, -3.01], [-2.085, 0.003, -0.602], [-2.085, 4.226, -0.602], [-10.426, 0.003, -0.602], [-10.426, 4.226, -0.602], [-6.256, 0.003, -0.602], [-6.256, 4.226, -0.602], [-4.17, 3.392, 0.602], [-4.17, 0.837, 0.602], [-12.511, 3.392, 0.602], [-12.511, 0.837, 0.602], [-8.341, 3.392, 0.602], [-8.341, 0.837, 0.602], [-12.511, 0.003, 3.01], [-12.511, 4.226, 3.01], [-8.341, 0.003, 3.01], [-8.341, 4.226, 3.01], [-4.17, 0.003, 3.01], [-4.17, 4.226, 3.01], [-2.085, 3.392, 4.214], [-2.085, 0.837, 4.214], [-10.426, 3.392, 4.214], [-10.426, 0.837, 4.214], [-6.256, 3.392, 4.214], [-6.256, 0.837, 4.214], [-10.463, 0.015, 6.64], [-10.381, 4.231, 6.612], [-6.328, -0.008, 6.616], [-6.254, 4.222, 6.606], [-1.997, 0.026, 6.623], [-2.016, 4.251, 6.608], [-4.164, 0.879, 7.64], [-4.13, 3.421, 7.754], [-12.458, 3.407, 7.82], [-8.31, 3.342, 7.818], [-8.386, 0.788, 7.896], [0.013, 0.855, 7.974], [-4.108, 6.79, 9.984], [-4.126, 4.276, 10.136], [-12.331, 4.343, 10.198], [-8.218, 4.123, 10.224], [-8.51, 6.649, 10.309], [-12.477, 0.122, 10.48], [-6.234, 0.721, 11.145], [-2.251, 1.089, 11.352], [-2.005, 3.772, 11.39], [-10.314, 3.358, 11.47], [-6.134, 3.417, 11.577], [-10.391, 0.809, 11.777], [-5.93, 0.407, 13.43], [-3.179, 1.646, 13.528], [-0.362, 3.288, 13.684], [-9.38, 4.605, 13.631], [-2.696, 4.017, 14.184], [-5.307, 2.892, 14.122], [-10.238, 6.764, 14.229], [-0.286, 5.6, 14.415], [-7.824, 1.512, 14.417], [-4.867, 5.296, 14.767], [-12.328, 1.221, 14.964], [-7.474, 3.882, 14.963], [-2.435, 6.548, 14.978], [-9.939, 2.531, 15.083], [-4.903, 1.936, 16.476], [-9.955, 6.007, 16.538], [-2.411, 3.205, 16.534], [-12.414, 4.603, 16.626], [-7.443, 0.526, 16.583], [-0.279, 2.102, 17.332], [-10.304, 3.503, 17.356], [-2.793, 0.749, 17.28], [-5.289, 6.232, 17.183], [-7.817, 4.868, 17.262], [-0.701, 6.428, 18.127], [-10.687, 1.016, 18.133], [-3.213, 5.052, 18.06], [-5.697, 3.727, 18.056], [-8.18, 2.374, 18.113], [-0.667, 3.0, 19.664], [-10.679, 4.384, 19.678], [-3.194, 1.671, 19.609], [-5.674, 0.312, 19.551], [-8.184, 5.722, 19.612], [-0.295, 5.489, 20.42], [-10.295, 0.088, 20.42], [-2.799, 4.129, 20.378], [-5.318, 2.81, 20.378], [-7.786, 1.423, 20.399], [-2.414, 6.622, 21.177], [-12.422, 1.185, 21.236], [-4.906, 5.288, 21.153], [-7.436, 3.91, 21.171], [-9.911, 2.561, 21.203], [-12.437, 4.566, 22.742], [-9.905, 5.924, 22.719], [-2.389, 3.247, 22.711], [-4.903, 1.884, 22.684], [-7.398, 0.477, 22.69], [-0.322, 2.038, 23.578], [-10.323, 3.456, 23.537], [-2.794, 0.787, 23.5], [-5.268, 6.198, 23.507], [-7.802, 4.806, 23.509]]}}], "notes_on_the_results": {"notes": ["at electron barriers under 0.18 eV the Fermi level is inside r²SCAN's own conduction band, whose electrons may hold the barrier up", "the search could add or remove atoms at the chemical potentials given, as if from a reservoir, and the interface energy includes what that gained; had the two crystals been their only source, with pure elements left over, the same cells would give 1.22 J/m², or less if those elements reacted in turn", "the calculated gap is 0.2 to 0.4 eV narrower than the measured one"]}, "run_times": ["structure search with the learned potential PET-MAD, 5 runs (157 to 212 atoms): 739 to 966 s each on 16 vCPUs (AMD EPYC, Intel Xeon).", "r²SCAN relaxation in our DFT code, 3 runs (157 to 191 atoms): 228 to 729 s each on 16 vCPUs (AMD EPYC, Intel Xeon).", "r²SCAN single point in our DFT code (188 atoms): 427 s on 60 vCPUs (Intel Xeon).", "r²SCAN single point in our DFT code, 2 runs (191 to 212 atoms): 178 to 284 s each on 60 vCPUs (Intel Xeon).", "r²SCAN relaxation in our DFT code (212 atoms): 217 s on 60 vCPUs (AMD EPYC).", "r²SCAN single point in our DFT code (157 atoms): 191 s on 16 vCPUs (AMD EPYC)."]}